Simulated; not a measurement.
{"formula": "Ca4PdCu", "space_group": "C2/c", "property": "plasma frequency and Fermi velocity", "method": {"name": "r²SCAN", "program": "The DFT code and BoltzTraP2 26.3.1", "known_error": "In our tests on 28 metals, its plasma frequencies missed the measured ones by 13% in the median and were mostly too high, most of all in the magnets Fe and FeSn, at 1.7 and 2.6 times the measured."}, "notes": ["BoltzTraP2 interpolated the bands from 1268 irreducible k-points. The sums over the Fermi surface are at 300 K, without spin–orbit coupling. The plasma frequency is Drude's, unscreened. All electrons are taken to have one mean free path λ, which isn't calculated. Correlations that make electrons heavier are left out."], "values": {"plasma_frequency_eV": 2.98, "rms_fermi_velocity_1e5_m_per_s": 4.32, "resistivity_times_mean_free_path_1e-16_ohm_m2": 25.5, "lowest_plasma_frequency_eV": 2.57, "highest_plasma_frequency_eV": 3.57, "resistivity_times_mean_free_path_along_best_axis_1e-16_ohm_m2": 18.7, "resistivity_times_mean_free_path_along_worst_axis_1e-16_ohm_m2": 32.2}, "structure": {"cell": {"a": 9.391, "b": 13.685, "c": 6.645, "beta": 125.03}, "sites": [["Ca", "8f", 0.1274, 0.178, 0.0993], ["Ca", "8f", 0.1994, 0.4404, 0.2613], ["Pd", "4e", 0, 0.0025, 0.25], ["Cu", "4e", 0, 0.6352, 0.25]], "relaxed_in": "r²SCAN", "starting_structure": "a calculated one from the Alexandria database"}, "ground_state": {"method": "r²SCAN", "program": "dft", "energy_above_hull_meV_per_atom": 58, "magnetic_order": "none"}, "notes_on_the_results": {"notes": ["The plasma frequency is 3.57 eV at 21° from the normal to the ab plane, 2.72 at 2° from [10−1] and 2.57 along b, with a root mean square of 2.98. On their own k-mesh, these sums have 0.53 states per eV and atom at the Fermi level.", "The resistivity times λ is 18.7 × 10⁻¹⁶ Ω m² at 15° from the normal to the ab plane, 30.1 at 15° from a and 32.2 along b, with a harmonic mean of 25.5."]}, "run_times": {"this_property": ["r²SCAN single point with band energies, 8 runs (12 atoms, 120 k-points): from 14 s (bands at 72 k-points) to 46 s (bands at 634 k-points) on 16 vCPUs (AMD EPYC), summing to 3.5 min.", "BoltzTraP2, band interpolation and Boltzmann transport, 4 runs (12 atoms, 7 bands): from 3 s (72 irreducible k-points) to 10 s (1,268 irreducible k-points) on 4 vCPUs (AMD EPYC), summing to 22 s.", "Together these used 57 vCPU-minutes."]}}